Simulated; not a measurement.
{"formula": "In2O3", "space_group": "Ia-3", "property": "point defect", "of": {"defect": "interstitial P"}, "method": {"name": "DD-RSH-CAM supercell at one k-point, with the atoms relaxed from where r²SCAN left them after a search in PBEsol, and corrected for its size, with r²SCAN's changes of energy in a larger supercell of 160 atoms", "program": "VASP 6.6.1, with our DFT code for the band gap and the permittivities, and pydefect 0.10.1 for the correction", "known_error": "This sort of defect wasn't checked systematically, but donors' levels deeper than 0.1 eV were 0.4 eV from measured ones on average, and anion vacancies' 0.2 eV; those tests had no larger supercell and no relaxation in the hybrid. This method failed a later check on impurities of many sorts, though it would have passed without the cases in Ge. It missed 6 of 24 measured levels, and we allowed at most a fifth. With each missed one put at a band edge, it was off by 19% of the gap on average, and a guess of mid-gap by 28%. That leaves out 82 more, which it hadn't settled or hadn't been run for. Of the 17 in hosts other than Ge it missed 3, and was off by 14%, against that guess's 25%."}, "notes": ["Only its likeliest places were calculated, so a lower one may have been missed.", "The remaining notes are on the crystal's structure and ground state.", "The gap of an oxide of Zn, Cd, In or tetravalent Sn in r²SCAN is often half the real one."], "caution": "Some of these results are doubtful; see the notes after them.", "values": {"stable_charges": null, "transition_levels": null}, "structure": {"cell": {"a": 10.158}, "sites": [["In", "8a", 0, 0, 0], ["In", "24d", 0.2839, 0, 0.25], ["O", "48e", 0.0954, 0.1402, 0.6321]], "relaxed_in": "r²SCAN", "starting_structure": "a measured one from the Crystallography Open Database"}, "ground_state": {"method": "r²SCAN", "program": "our DFT code", "energy_above_hull_meV_per_atom": 0, "magnetic_order": "none"}, "notes_on_the_results": {"notes": ["Charges from +5 to −3 were calculated, in a supercell of 80 atoms whose images lie 10.2 Å apart. There, at one mean-value k-point, away from Γ, VASP relaxed 35 defect structures with PBEsol, and then, with r²SCAN, the best at each charge that the defect held. A relaxation stops, often at its first step in the second functional, once it is predicted to gain under 4 meV more in the first or 8 meV in the second, and that gain is counted. One that runs out of steps may have up to 50 meV left. The size correction (after Kumagai and Oba) uses a static permittivity of 10.5.", "VASP then relaxed the perfect cell and six of the defect's structures in DD-RSH-CAM, on the same lattice. The perfect cell's atoms moved by up to 0.02 Å, which gained 0.05 eV, and the defect's structures were given the same moves beforehand. The valence-band top is the perfect cell's highest level, moved by r²SCAN's step from its k-point to the true top. The gap of 3.70 eV is DD-RSH-CAM's by our DFT code on r²SCAN's structure, plus the 0.01 eV by which relaxing widened it at the cell's k-point. DD-RSH-CAM's share of exact exchange falls from 100% at short range to 23% at long range, which is the inverse of the crystal's electronic permittivity, and is half way between at 0.3 Å.", "With r²SCAN, VASP also relaxed the states that are stable or nearly so in a larger supercell, of 160 atoms whose images lie 14.4 Å apart, and corrected them likewise. That changed their energies by −0.15 eV at +5, −0.07 eV at +4 and +0.07 eV at +3. DD-RSH-CAM wasn't run in that cell, and its energies at those charges are given the same changes. A still larger cell might move a level by up to as much again, either way.", "Its levels in DD-RSH-CAM aren't settled, since at a charge of +4 a carrier has a wide orbital, which in so small a cell gains up to 0.4 eV too much by exchange with itself.", "Counting from the valence-band top, the study from r²SCAN's energies, in HSE06's gap of 2.6 eV, has (+5/+3) at 1.99 eV; (+3/+2) shallow, about 0.23 eV from the conduction-band bottom by a hydrogen-like model; (+2/+1) shallow, about 0.1 eV from the conduction-band bottom by a hydrogen-like model; (+1/0) shallow, about 0.026 eV from the conduction-band bottom by a hydrogen-like model. That puts (+5/+3) 0.61 eV below HSE06's conduction-band bottom.", "These further numbers aren't settled. By DD-RSH-CAM's own states, at +5, +4, +3, +2 and +1, (+5/+4) lies 0.93 eV below the conduction-band bottom, and (+4/+3) lies 0.38 eV below the conduction-band bottom. The energy of so spread an electron depends on the cell. At its one k-point, the perfect crystal's lowest empty level lies 0.98 eV above the conduction-band bottom, and the electron gains up to 0.41 eV by exchange with itself.", "The functionals r²SCAN and HSE06 agree that this defect can turn positive (a donor level), but not on its charges: in r²SCAN it is stable at a charge of +5, +3, +2, +1 and 0; in HSE06 at +5, +4, +3, +2, +1 and 0. A level counts here however deep it is, and needn't dope the crystal. Further charges may be stable in r²SCAN. The defect has no settled list of charges in DD-RSH-CAM. Of the levels that can be compared, (+3/+2) differs most: r²SCAN and HSE06 make it shallow by the same hydrogen-like model, and differ by under 1% of the gap. Levels that aren't settled in DD-RSH-CAM are left out of this comparison, and the functionals may differ more on those. These results aren't independent: each hybrid starts from r²SCAN's structures and spins and tries no other charge, and r²SCAN takes HSE06's band edges.", "Across a series of dopants between the atoms in this crystal, r²SCAN and HSE06 agree on the trend of the levels that both give as values. Among 5 dopants, 11 pairs of those levels have the same charges and lie at least 5% of the gap apart in some functional, and both put 11 of these pairs in the same order. That leaves out any level that one of them doesn't settle, on which they may agree less. On whether a dopant can turn positive, negative, both or neither anywhere in the gap, they agree for 7 of the 7 whose stable charges both give. DD-RSH-CAM has too few of those levels to be compared."]}, "run_times": {"this_property": ["Our DFT code, r²SCAN DFPT permittivity and Born charges with their ground state (40 atoms, 3×3×3 k-mesh, further k-points of its own for the field's response): 66 s on 16 vCPUs (AMD EPYC).", "Our DFT code, RPA@r²SCAN dielectric matrix at one q-point with its ground state (40 atoms, 1 k-point, 2,186 empty bands, 100 eV screening cutoff): 75 s on 16 vCPUs (AMD EPYC).", "Our DFT code, DD-RSH-CAM single point (40 atoms, 3×3×3 k-mesh): 2.2 min on 16 vCPUs (AMD EPYC).", "Our DFT code, DD-RSH-CAM's screened stand-in single point with band energies (40 atoms, 3×3×3 k-mesh, bands at 4 k-points): 3.5 min on 32 vCPUs (AMD EPYC).", "Our DFT code, r²SCAN single point (40 atoms, 3×3×3 k-mesh): 7 s on 4 vCPUs (AMD EPYC).", "Our DFT code, HSE06 single point with band energies (40 atoms, 3×3×3 k-mesh, bands at 4 k-points): 1.7 min on 32 vCPUs (AMD EPYC).", "Our DFT code, r²SCAN single point with band energies (40 atoms, 32 k-points, bands at 4 k-points): 18 s on 4 vCPUs (AMD EPYC).", "Our DFT code, r²SCAN DFPT Γ-point phonons, permittivity and Born charges with their ground state (40 atoms, 3×3×3 k-mesh, further k-points of its own for the field's response): 2.6 min on 16 vCPUs (AMD EPYC).", "pydefect, finite-size charge corrections, 50 runs: 2 to 4 s each on 4 vCPUs, summing to 2.0 min.", "Its runs, timed or not, include those on the perfect crystal, and the semilocal search for the defect's structures."]}}